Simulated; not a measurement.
{"property": "capture of carriers at a defect's level", "host": "Hf₀.₅Zr₀.₅O₂ in hafnia's polar orthorhombic form, with Hf and Zr in alternate (001) planes", "formula": "HfZrO4", "space_group": "Pc", "defect": "F on a site of O next to a vacancy of Hf", "symbol": "F_O–v_Hf", "level": "(-2/-3)", "lies_on": "site 2 of O's 4 kinds (2 Hf and 1 Zr at a mean 2.11 Å in the crystal)", "series": ["Capture at the levels of F_O–v_Hf in Hf₀.₅Zr₀.₅O₂ in hafnia's polar orthorhombic form, with Hf and Zr in alternate (001) planes", "Capture at the (-2/-3) level of F_O in Hf₀.₅Zr₀.₅O₂ in hafnia's polar orthorhombic form, with Hf and Zr in alternate (001) planes, alone and with a neighbouring defect", "Capture at the (-2/-3) level of v_Hf in Hf₀.₅Zr₀.₅O₂ in hafnia's polar orthorhombic form, with Hf and Zr in alternate (001) planes, alone and with a neighbouring defect"], "method": "Every value is calculated by DFT, and not measured, in our plane-wave PAW DFT code. Each is under its method's name: the screened hybrid HSE06; DD-r²SCAN, which is r²SCAN with a share of 1/ε∞ = 0.205 of unscreened exact exchange; the middle-range hybrid HISS; or plain r²SCAN, whose gap is too narrow. The cell has 144 sites, on r²SCAN's lattice, with one mean-value k-point and smooth cutoffs centred on 510 eV (HSE06 and HISS) and 570 eV (DD-r²SCAN and r²SCAN). Each charge's start came from a search of many sites, shapes and spins in r²SCAN and HSE06, on an earlier build. HSE06 relaxed those starts. To find two states that a downhill path joins, one charge's structure is then given the other charge and relaxed. Each method relaxed both states at those spins, and followed each along the line through the minima, with closed shells kept unpolarised. Lower electronic states were searched for at both minima's structures, and not at the other points. The points take a looser SCF tolerance than the default, which moved a test's energy by under 0.2 meV. Where the carrier leaves its orbital on the defect, the difference of the two curves is extended as a straight line. Levels have Kumagai and Oba's correction (Phys. Rev. B 89, 195205), and count from that method's own band edges. The ions beyond the cell are added, as a second vibration that a point charge displaces, to the relaxation energies, Huang–Rhys factors, light, barriers and cross-sections. Cross-sections follow Alkauskas, Yan and Van de Walle (Phys. Rev. B 90, 075202), on each method's anharmonic curves. All take HSE06's electron–phonon coupling with the bands within 26 meV of the edge, uncorrected for the cell's charge, and a point charge's Sommerfeld factor at HSE06's harmonic mean mass. That analysis is by our own code. There is no spin–orbit coupling, dispersion term, vibrational entropy or narrowing of the gap by vibrations.", "lab_check": {"result": "This kind missed most of the marks that were set before it was compared with measurements. Only its levels passed. The figures are HSE06's, mostly for Si, Ge and GaN, and no gate oxide or silicon nitride was checked.", "levels": "Passed in HSE06 and DD-r²SCAN, and missed in the other two. 55 of 57 were found, and missed by 0.13 eV on average (10% of the gap), and by up to 0.67. DD-r²SCAN's missed by 0.13, HISS's by 0.18 and r²SCAN's by 0.28. Differences within a host missed by 0.14 eV, which is 90% of their mean size, though those over 0.2 eV had the right sign in 93% of pairs. The only three in oxides (Ga₂O₃ and ZnO) were all about 0.4 eV too shallow (34 to 71% of their depth). HSE06's gaps of GaN and AlN are 8% too narrow, and the other hybrids' 5 to 16% too wide. Oxides' gaps may be further off.", "relaxation_energies": "Missed. 20 were too large by 0.17 eV on average (53% of the measured mean), as an offset and not a factor, and the other hybrids' were larger still. In GaN about 0.07 eV of that comes from how the measured ones are defined. Changes within a host were good to 28%, and those over 0.1 eV had the right sign in 96% of pairs. Ten phonon energies were 37% too low, largely as they leave out the ions beyond the cell.", "light": "Missed. All 16 energies were too low, by 0.45 eV on average (17%; DD-r²SCAN's missed by 12% and HISS's by 11%) and by up to 1.3 in ZnO, though changes over 0.2 eV within a host all had the right sign. Ten widths in GaN were within 11% on average, but their order was unreliable.", "cross_sections": "Missed badly. 30 of 44 got a value. The 16 that release under three times their relaxation energy were off by a median factor of 10, and by up to 10⁵. The other 14 were off by a median factor of about 6,000, and by up to 10¹⁰ or more, nearly all too low, as were all 7 at attractive centres.", "barriers": "Missed. The cross-sections' own had a value for only 11, which missed by 0.02 eV on average, or as much as their size. Of the 16 classical barriers on the curves, 8 were under 0.1 eV, and the rest were 0.12 to 2.3 eV. So a high barrier or a small cross-section here doesn't show that the real capture is slow."}, "known_error": "A random sample, of 69 levels of 25 defects, was repeated in HSE06 in a cell about twice as large, at one k-point. In gaps over 2 eV the levels moved by 0.3% of the gap on average, the relaxation energies by 1.5% of their mean and the barriers by 5% of theirs. In narrower gaps those were 1.3%, 7% and 27%, the last mostly in a few cases. Cross-sections typically moved under twofold, but at worst by over 10⁵ (in Ge). By the later, fuller set of those repeats, about one in nine distances between the minima, and one in seven Huang–Rhys factors, moved by 10% or more. Searching 26 crossings in all coordinates changed their barriers by about 20% of their mean, and lowered 5 by over 0.1 eV. In a small cell, VASP's HSE06 repeated 172 sums of the two relaxation energies to 0.3% of their mean in the wider gaps, and to 0.5% in the narrower. In one more it ended in another electronic state, and was 55% higher. A barrier that rests on an extended curve is rough. Searching 61 defects again, with three times the random moves, found a lower state at 7 of their 183 stable charges (4%).", "definitions": "Q is the mass-weighted distance along the straight line from the higher charge's minimum (x = 0) to the lower's (x = 1). A charge's relaxation energy is its energy at the other's structure above its own minimum. Its phonon energy is from the cell's curvature along Q about that minimum, and its Huang–Rhys factor counts the phonons in its relaxation. A barrier on the curves is the least classical energy at which the two states meet, with the carrier at its band's edge. Tunnelling or a crossing off the line can make a real activation energy far lower, and a repulsive centre's field adds to it. Marcus's is (released − λ)²/4λ, for the mean relaxation energy λ, where the two are within twofold. A capture is inverted if it releases more than the final charge's relaxation energy. Light's energies are vertical ones, between the level and that band's edge. They're given where they lie in the gap and both charges keep the carrier on the defect, and don't show that it glows. A width is at half height, for a Gaussian. It takes one vibration along the line for all those in the cell, and so is narrower than they would give wherever soft and stiff ones both take part. A cross-section is for direct capture by many phonons alone, into one final structure, and is the coefficient over √(3kT/m), with the density-of-states mass. It leaves out capture through excited or hydrogen-like states, other vibrations, Auger capture and light, so a real one can be far larger. The carrier is taken to be in its band, though many oxides trap holes by themselves. A host's atom between the sites, with an empty site beside it, has sometimes just swung aside by about 1 Å, with its bonds whole. A small v is a vacancy.", "notes_with_values_in_HSE06_unless_they_name_another_method": ["In this host HSE06 traps a hole with no defect, about 0.35 eV from its band's edge. So a defect binds one only by as much as its level is deeper than that.", "Some of these results are doubtful; see the notes after them."], "band_gap_eV": {"HSE06": 5.62, "DD-r²SCAN": 6.33, "HISS": 6.49, "r²SCAN": 4.47}, "level_above_valence_band_eV": {"HSE06": 1.4, "DD-r²SCAN": 1.8, "HISS": 1.96, "r²SCAN": 0.7}, "distance_between_the_minima_u½Å": {"HSE06": 2.93, "DD-r²SCAN": 2.83, "HISS": 2.83, "r²SCAN": 2.69}, "longest_move_of_an_atom_Å": {"HSE06": 0.29, "DD-r²SCAN": 0.24, "HISS": 0.23, "r²SCAN": 0.27}, "part_of_each_relaxation_energy_from_ions_beyond_the_cell_eV": 0.29, "states": [{"charge": -2, "net_spin_μB": 1, "structure_in_HSE06": "One F lies on a 3-fold site of O, with 1 Hf at 2.15 Å, 1 Zr at 2.15 Å and 4 O at 2.45 to 2.76 Å. A 7-fold site of Hf is empty, 2.11 Å from the F. Of the host's other atoms, these have drawn together: O–Hf from 3.44 to 2.71 Å.", "relaxation_is_a_rough_one_from_an_extended_curve_in": "r²SCAN", "relaxation_energy_eV": {"HSE06": 1.17, "DD-r²SCAN": 1.29, "HISS": 1.5, "r²SCAN": 0.77}, "phonon_energy_meV": {"HSE06": 33, "DD-r²SCAN": 35, "HISS": 36, "r²SCAN": 31}, "Huang_Rhys_factor": {"HSE06": 30.0, "DD-r²SCAN": 32.0, "HISS": 37.0, "r²SCAN": 19.0}}, {"charge": -3, "net_spin_μB": 0, "structure_in_HSE06": "One F lies on a 3-fold site of O, with 1 Hf at 2.15 Å, 1 Zr at 2.15 Å and 3 O at 2.45 to 2.75 Å. A 7-fold site of Hf is empty, 2.12 Å from the F.", "relaxation_energy_eV": {"HSE06": 1.57, "DD-r²SCAN": 1.57, "HISS": 1.64, "r²SCAN": 1.34}, "phonon_energy_meV": {"HSE06": 35, "DD-r²SCAN": 37, "HISS": 39, "r²SCAN": 34}, "Huang_Rhys_factor": {"HSE06": 40.0, "DD-r²SCAN": 38.0, "HISS": 38.0, "r²SCAN": 34.0}}], "electron_capture": {"reaction": "F_O–v_Hf(-2) + e⁻ → F_O–v_Hf(-3)", "centre": "repulsive", "energy_released_eV": {"HSE06": 4.22, "DD-r²SCAN": 4.53, "HISS": 4.54, "r²SCAN": 3.77}, "Marcus's_barrier_eV": {"HSE06": 1.47, "DD-r²SCAN": 1.69, "HISS": 1.4, "r²SCAN": 1.75}, "emitted_light_eV": {"HSE06": 2.64, "DD-r²SCAN": 2.96, "HISS": 2.9, "r²SCAN": 2.43}, "its_width_at_0_K_eV": {"HSE06": 0.63, "DD-r²SCAN": 0.63, "HISS": 0.64, "r²SCAN": 0.61}, "absorbed_light_that_frees_the_carrier_eV": {"HSE06": 5.39, "DD-r²SCAN": 5.82, "HISS": 6.04}, "direct_multiphonon_cross_section_at_300_K_cm²": {"HSE06": "under 1e-24", "DD-r²SCAN": "under 1e-24", "HISS": "under 1e-24", "r²SCAN": "under 1e-24"}, "in_HSE06": {"coupling_eV_per_u½Å": 0.0095, "coupling_taken_at": "F_O–v_Hf(-2)", "Sommerfeld_factor_at_300_K": 0.0004}}, "hole_capture": {"reaction": "F_O–v_Hf(-3) + h⁺ → F_O–v_Hf(-2)", "centre": "attractive", "energy_released_eV": {"HSE06": 1.4, "DD-r²SCAN": 1.8, "HISS": 1.96, "r²SCAN": 0.7}, "barrier_rests_on_an_extended_curve_in": "HSE06, DD-r²SCAN, HISS and r²SCAN", "barrier_on_the_curves_eV": {"HSE06": 0.0, "DD-r²SCAN": 0.04, "HISS": 0.05, "r²SCAN": 0.0}, "Marcus's_barrier_eV": {"HSE06": 0.0, "DD-r²SCAN": 0.02, "HISS": 0.02, "r²SCAN": 0.03}, "emitted_light_eV": {"HSE06": 0.23, "DD-r²SCAN": 0.51, "HISS": 0.46}, "absorbed_light_that_frees_the_carrier_eV": {"HSE06": 2.97, "DD-r²SCAN": 3.37, "HISS": 3.6, "r²SCAN": 2.04}, "doubts_on_the_cross_section": "A value over 1.7e-14 cm² passes what s-wave scattering allows at 300 K, so it only shows that the capture is very fast.", "direct_multiphonon_cross_section_at_300_K_cm²": {"HSE06": 1.2e-13, "DD-r²SCAN": 4.4e-14, "HISS": 3.7e-14, "r²SCAN": 1.4e-13}, "its_range_among_the_hybrids_in_decades": 0.5, "in_HSE06": {"coupling_eV_per_u½Å": 0.013, "coupling_taken_at": "F_O–v_Hf(-2)", "Sommerfeld_factor_at_300_K": 27.0, "coefficient_at_300_K_cm³_per_s": 8.8e-07, "cross_section_cm²": {"150 K": 2.6e-13, "450 K": 7.3e-14}, "its_activation_energy_near_300_K_eV": -0.03}}, "agreement_between_methods": {"the_level_lies": {"in the gap's lower half": "HSE06, DD-r²SCAN, HISS and r²SCAN"}, "the_lower_barrier_on_the_curves_is": {"the hole's": "HSE06, DD-r²SCAN, HISS and r²SCAN"}, "the_electron's_capture_is": {"inverted": "HSE06, DD-r²SCAN, HISS and r²SCAN"}, "the_hole's_capture_is": {"inverted": "HSE06, DD-r²SCAN and HISS", "not inverted": "r²SCAN"}, "range_of_λ_among_the_hybrids_as_percent_of_its_mean": 14}, "atoms_in_HSE06": {"orbital_that_takes_the_carrier": "By Löwdin's projections at x = 0.5 and one k-point, which can make like atoms differ, it has 56% on O8 (mostly p) and 24% on O11 (mostly p), and 5% on the half of the atoms that is furthest from the defect.", "bonds_and_near_distances_that_change_most_Å_from_-2_to_-3": ["O8–O11 2.22 → 2.63", "O8–Hf2 2.708 → 3.027", "O8–O2 3.641 → 3.384", "O8–F1 3.650 → 3.420", "O8–O4 4.655 → 4.481", "Zr3–O8 2.093 → 1.921", "Zr3–O13 2.141 → 2.268", "Zr2–O8 2.103 → 1.994", "Zr2–O10 2.225 → 2.329", "Zr2–O14 2.075 → 2.160"], "shortest_distances_between_a_vacancy's_neighbours_Å": ["O–O 2.72 → 2.73 (2.53 in the perfect crystal)", "O–O 2.73 → 2.72 (2.53 in the perfect crystal)", "O–O 2.73 → 2.75 (2.53 in the perfect crystal)", "O–F 2.76 → 2.79 (2.72 in the perfect crystal)", "O–O 2.80 → 2.79 (2.54 in the perfect crystal)", "O–O 2.87 → 2.88 (2.66 in the perfect crystal)"], "columns": "atom | place at x = 0, in Å from the defect's middle | move to x = 1, in Å | moments at x = 0 and 1, in μB | Bader charges likewise", "nearest_atoms": ["F1 | -0.45 0.88 -0.37 | -0.01 0.00 -0.01 | 0.00 0.00 | -0.80 -0.80", "Hf1 | -2.22 1.83 0.40 | -0.01 0.01 0.00 | 0.00 0.00 | 2.79 2.79", "Zr1 | 0.16 1.82 -2.19 | -0.01 0.01 -0.01 | 0.00 0.00 | 2.75 2.75", "O1 | -1.06 -1.92 1.70 | -0.02 -0.01 -0.01 | 0.01 0.00 | -1.30 -1.30", "O2 | 2.23 0.26 -0.50 | 0.02 0.00 -0.01 | 0.00 0.00 | -1.29 -1.29", "O3 | 1.78 -2.31 1.73 | -0.01 -0.05 0.02 | 0.01 0.00 | -1.32 -1.32", "O4 | 1.69 -2.44 -1.00 | 0.00 0.01 0.00 | 0.00 0.00 | -1.34 -1.34", "O6 | -1.28 -2.03 -1.02 | 0.01 0.00 0.00 | 0.00 0.00 | -1.31 -1.32", "O8 | 0.93 -0.01 2.89 | 0.04 0.10 -0.27 | 0.65 0.00 | -0.92 -1.28", "O9 | -1.64 0.83 -2.85 | 0.00 0.01 -0.01 | 0.00 0.00 | -1.38 -1.38", "Zr2 | 2.79 -0.98 2.89 | -0.11 0.08 0.01 | 0.00 0.00 | 2.71 2.71", "Zr3 | 0.04 1.89 3.00 | 0.06 -0.11 -0.05 | 0.01 0.00 | 2.73 2.70", "O11 | 2.19 0.14 4.72 | 0.07 -0.07 0.20 | 0.27 0.00 | -1.22 -1.38", "O12 | 3.65 -4.27 2.20 | 0.00 -0.01 -0.01 | 0.00 0.00 | -1.37 -1.37", "Hf2 | 0.44 -0.87 5.41 | 0.02 0.01 0.04 | 0.00 0.00 | 2.78 2.77"]}, "curves_in_HSE06": {"columns": "x | Q in u½Å | the cell's energy in eV above its own minimum, of F_O–v_Hf(-2) | of F_O–v_Hf(-3). Brackets mark a point that the curve leaves out, as one charge's electrons are changing their state there or before it, and a dash one that wasn't obtained.", "points": ["-1.43 | -4.18 | 2.612 | (7.439)", "-1.06 | -3.12 | 1.412 | 5.472", "-0.71 | -2.08 | 0.610 | 3.767", "-0.36 | -1.04 | 0.150 | 2.373", "0.00 | 0.00 | 0.000 | 1.286", "0.25 | 0.73 | 0.070 | 0.721", "0.50 | 1.46 | 0.270 | 0.318", "0.75 | 2.20 | 0.574 | 0.079", "1.00 | 2.93 | (0.888) | 0.000", "1.33 | 3.90 | (1.108) | 0.135", "1.70 | 4.98 | – | 0.589", "2.10 | 6.13 | – | 1.383", "2.53 | 7.39 | – | 2.577"]}, "host_crystal": {"primitive_cell_Å": ["0.0000 5.0511 0.0000", "-0.0077 0.0000 5.0781", "5.2654 0.0000 -0.0080"], "supercell_matrix": [[-2, 1, -1], [1, -2, -1], [-1, -2, 1]], "nearest_image_Å": 12.5, "means_over_directions_in_r²SCAN": {"optical_permittivity": 4.88, "static_permittivity": 23.6, "mean_longitudinal_optical_phonon_meV": 83}, "masses_of_one_band_and_valley_in_HSE06": {"electron": {"density_of_states": 1.8, "harmonic_mean": 1.8}, "hole": {"density_of_states": 2.5, "harmonic_mean": 1.7}}}, "notes_on_the_results": {"notes_with_values_in_HSE06_unless_they_name_another_method": ["F_O–v_Hf(-2) is never the lowest charge (a negative U), by at least 0.31 eV: 0 and -3 are equal at 1.72 eV from the valence band's edge, though their lowest states and its own aren't all on one kind of site.", "In HSE06 and DD-r²SCAN the carrier changes its orbital on the defect between the minima. The curves keep to one orbital, so barriers beyond that change are less sure."]}, "run_times": ["HSE06 relaxation and search for lower electronic states in our DFT code, 3 runs (143 atoms): 28 to 46 s each on one H100.", "HSE06 in our DFT code: both charges' relaxations, the points of both curves, and the searches for lower electronic states (143 atoms): 211 s on one H100.", "HSE06 relaxation of the perfect supercell, and band edges in the primitive cell, in our DFT code (144 atoms): 24 s on one H200.", "HSE06 electron–phonon couplings with the band edges in our DFT code (143 atoms): 148 s on one H100.", "DD-r²SCAN in our DFT code: both charges' relaxations, the points of both curves, and the searches for lower electronic states (143 atoms): 277 s on one H100.", "DD-r²SCAN relaxation of the perfect supercell, and band edges in the primitive cell, in our DFT code (144 atoms): 31 s on one H200.", "HISS in our DFT code: both charges' relaxations, the points of both curves, and the searches for lower electronic states (143 atoms): 313 s on one H100.", "HISS relaxation of the perfect supercell, and band edges in the primitive cell, in our DFT code (144 atoms): 34 s on one H200.", "r²SCAN in our DFT code: both charges' relaxations, the points of both curves, and the searches for lower electronic states (143 atoms): 1,196 s on 32 vCPUs (AMD EPYC 9755).", "r²SCAN relaxation of the perfect supercell, and band edges in the primitive cell, in our DFT code (144 atoms): 30 s on 32 vCPUs (AMD EPYC)."]}